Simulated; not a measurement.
{"formula": "Cs2Ac2HfS6", "space_group": "C2/m", "property": "Bader charges", "method": {"name": "r²SCAN+rVV10, with Bader's analysis of the density", "program": "our DFT code", "known_error": "In our tests on over 100 crystals, our DFT code's and VASP's mean charges of an element differed by 0.01 e in the median, and by about 0.3 e at most, in perchlorates, where our DFT code's match a calculation with all the electrons."}, "notes": ["A Bader charge is not an oxidation state: in a salt it's usually smaller, and in an alloy it also counts how the atoms share the space.", "Our own script averages the atoms' charges, and gives any maximum of the density on a bond between two like atoms of a non-metal or metalloid to those atoms.", "The values leave out spin–orbit coupling.", "The remaining notes are on the crystal's structure and ground state.", "The gap in r²SCAN+rVV10 is typically 20 to 30% too narrow, by our tests."], "values": {"mean_charges_e": {"Cs": 0.82, "Ac": 2.06, "Hf": 2.29, "S": -1.34}, "mean_basin_volumes_Å3": {"Cs": 38.7, "Ac": 25.1, "Hf": 12.7, "S": 34.7}}, "structure": {"cell": {"a": 7.339, "b": 12.474, "c": 8.485, "beta": 106.99}, "sites": [["Cs", "4g", 0, 0.1724, 0], ["Ac", "4h", 0, 0.3344, 0.5], ["Hf", "2c", 0, 0, 0.5], ["S", "4i", 0.2266, 0, 0.318], ["S", "8j", 0.2092, 0.1477, 0.6818]], "relaxed_in": "r²SCAN+rVV10", "starting_structure": "a calculated one from the Alexandria database"}, "ground_state": {"method": "r²SCAN+rVV10", "program": "our DFT code", "energy_above_hull_meV_per_atom": 80, "magnetic_order": "none"}, "notes_on_the_results": {"notes": ["The basins leave out 6% of the cell, where the density is under 0.001 electrons per bohr³."]}, "run_times": {"this_property": ["Our DFT code, r²SCAN+rVV10 single point with Bader charges (11 atoms, 100 k-points): 15 s on 16 vCPUs (Intel Xeon)."]}}